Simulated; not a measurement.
{"formula": "Li3AmTe3", "space_group": "R-3", "property": "relaxed structure and formation energy", "method": {"name": "r²SCAN+rVV10", "program": "dft", "known_error": "On compounds of Pa to Cm in our tests, with or without rVV10, it missed over 50 measured formation enthalpies by 0.07 to 0.08 eV per atom and 147 volumes by 2.2% on average."}, "notes": ["DFT took every step of the relaxation. No distortion of lower symmetry was looked for, except any that an order of spins or orbitals brings, so the crystal may be unstable against one.", "The values with spin–orbit coupling rest on a further run, with no atom moved and the spins started along c. All the others leave it out. With Pa to Cm we haven't tested the coupling's effect on the formation energy against measurement, and it can differ much between functionals and between programs.", "The hull is built from a list of measured and predicted phases of these elements, in the same method. Most of those were relaxed by a learned potential and then loosely by DFT, which in a few left the potential's cell as it was.", "In our tests the cohesive energies of Th to Cm missed by up to 1 eV per atom.", "The density takes Am's mass number as 243.", "The states at the Fermi level are averaged over about 0.1 eV.", "Our list of phases has no other structure of this formula, so none was compared.", "Nearly all the compounds of Am from which the hull is built are copies of like elements' compounds, so a missing competing phase is likelier than usual.", "A partly filled 5f shell has several states in r²SCAN, and a calculation can end in one that is up to 0.1 eV per atom above the lowest, with another gap and another ranking of the magnetic orders. In our tests, r²SCAN's volumes for metals with moments on americium ran from 4 to 15% too large. In our tests against measurement, r²SCAN bound trivalent americium too weakly, by about 0.8 eV for each Am atom, and tetravalent by 0.4. So it can make americium divalent where it really isn't.", "The moments on americium are the spins alone, without the orbital moment. In trivalent americium, the usual kind, the orbital moment cancels the spin, so americium may really have no moment.", "Americium has no stable isotope, so this crystal is radioactive.", "DFT can miss strong correlation in the 5f bands of americium, so the real states at the Fermi level may be quite different.", "r²SCAN+rVV10 can give a metal moments that are too large, or that the real one lacks, and can choose the wrong order."], "caution": "Some of these results are doubtful; see the notes after them.", "structure": {"cell": {"a": 7.902, "c": 21.984}, "sites": [["Li", "18f", 0.0062, 0.3141, 0.1221], ["Am", "6c", 0, 0, 0.3343], ["Te", "18f", 0.0038, 0.3563, 0.9168]], "relaxed_in": "r²SCAN+rVV10", "before_relaxation": {"source": "a guess, made by putting other elements into another crystal's structure, with its cell estimated from like compounds, by learned potentials and a fit to DFT's volumes", "space_group": "R-3", "cell": {"a": 7.966, "c": 21.997}, "sites": [["Li", "18f", 0.0058, 0.3182, 0.1217], ["Am", "6c", 0, 0, 0.3341], ["Te", "18f", 0.003, 0.3528, 0.9167]]}}, "values": {"formation_energy_eV_per_atom": -1.211, "energy_above_hull_meV_per_atom": 66, "cohesive_energy_eV_per_atom": 3.35, "band_gap_eV": 0.0, "states_at_fermi_level_per_eV_per_atom": 0.4, "unenhanced_sommerfeld_coefficient_mJ_per_K2_per_mol_of_atoms": 0.94, "density_g_per_cm3": 5.42, "volume_Å3_per_atom": 28.31, "magnetic_order": "ferromagnetic", "kind_of_order_is_decided_in_this_method": true, "net_moment_μB_per_formula_unit": 6.0, "formation_energy_with_spin_orbit_eV_per_atom": -1.217, "band_gap_with_spin_orbit_eV": 0.0, "states_at_fermi_level_with_spin_orbit_per_eV_per_atom": 0.62, "dimensions_of_bonding": 3, "is_polar": false, "nearest_neighbours_Å": {"Li–Te": 2.76, "Am–Te": 3.14}, "neighbours": {"Li": "4 Te at 2.76 to 2.82 Å [LiTe₄ tetrahedron, angles 104 to 121°]", "Am": "6 Te (3 at 3.14 and 3 at 3.15 Å) [AmTe₆ octahedron, angles 87 to 94°]", "Te": "4 Li at 2.76 to 2.82 Å and 2 Am at 3.14 and 3.15 Å"}, "shortest_distances_of_other_pairs_Å": {"Li–Li": 3.22, "Li–Am": 3.79}, "lowest_mixture_of_other_formulas": [{"formula": "Li2Te", "space_group": "Fm-3m", "share_of_atoms": 0.643, "formation_energy_eV_per_atom": -1.178, "structure_is_from": "the Materials Project"}, {"formula": "Am3Te4", "space_group": "I-43d", "share_of_atoms": 0.25, "formation_energy_eV_per_atom": -1.543, "structure_is_by_analogy": true}, {"formula": "AmTe2", "space_group": "P4/nmm", "share_of_atoms": 0.107, "formation_energy_eV_per_atom": -1.253, "structure_is_by_analogy": true}], "energy_above_that_mixture_meV_per_atom": 66}, "notes_on_the_results": {"notes": ["Through its 4 Te, Li shares edges with 3 Li and 2 Am, and corners with 6 Li (Li–Te–Li 100 to 118°) and 4 Am. Through its 6 Te, Am shares edges with 6 Li and 3 Am, and corners with 12 Li.", "The formation energy is relative to bcc Li, double hcp Am (antiferromagnetic in r²SCAN+rVV10, unlike the real metal) and trigonal Te.", "The relaxed crystal is itself among the listed phases, one built by analogy with a form of Li₃NdTe₃.", "Spin–orbit coupling's change in the states at the Fermi level is so large that it may come from a sharp peak in the density of states, and is then unreliable."]}, "run_times": {"relaxation_and_ground_state": ["r²SCAN+rVV10 single point (14 atoms, 3×3×3 k-mesh, spin-polarised): 78 s on 4 vCPUs (Intel Xeon).", "r²SCAN+rVV10 single point, 21 runs (spin-polarised): from 17 s (14 atoms, 50 k-points, light settings) to 12 min (56 atoms, 98 k-points) on 16 vCPUs (Intel Xeon), summing to 34 min.", "r²SCAN+rVV10 relaxation, 2 runs (spin-polarised): 1.9 min (14 atoms, 100 k-points, 6 steps) and 4.9 min (28 atoms, 50 k-points, 4 steps) on 16 vCPUs (Intel Xeon).", "r²SCAN+rVV10 single point with band energies, 3 runs (14 atoms, 392 k-points, spin-polarised): from 99 s (bands at 33 k-points) to 1.7 min (bands at 112 k-points) on 16 vCPUs (Intel Xeon), summing to 5.0 min.", "r²SCAN+rVV10 single point with density of states (14 atoms, 4×4×4 k-mesh, 8×8×8 k-mesh for the density of states, spin-polarised): 77 s on 16 vCPUs (Intel Xeon).", "r²SCAN+rVV10+SOC single point with density of states (14 atoms, 4×4×4 k-mesh, 8×8×8 k-mesh for the density of states): 3.9 min on 16 vCPUs (AMD EPYC).", "Together these used 14 vCPU-hours."]}}